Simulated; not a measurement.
{"material": "amorphous As₁₁Te₈₉", "nominal_atomic_percent": {"As": 11.0, "Te": 89.0}, "how_its_cells_were_made": "A learned potential (a NEP) cooled 6 melts of about 100 atoms (starting temperature 1200 K) at 0.7 to 2.1 K/ps, under 0.3 GPa, and another, PET-MAD, annealed them. VASP, in r²SCAN+rVV10 without spin, then relaxed each glass's atoms and volume at 0 K. The melts were cooled under a load, which was chosen to bring six trial glasses near their measured densities. So fast a quench leaves more disorder than a real glass has, and the composition may really crystallise or unmix.", "cells": 6, "density": {"method": "The volume that VASP's r²SCAN+rVV10 gave after the learned potential's quench.", "known_error": "It was about 4% under the measured density in 32 chalcogenide glasses and films.", "g_per_cm3": 5.69}, "thermal_conductivity": {"method": "Calculated by the harmonic theory of Allen and Feldman, in r²SCAN+rVV10 without spin, by our plane-wave PAW DFT code. That relaxed each cell's atoms again at its volume, to 0.003 eV/Å, and found its force constants by perturbation theory, at 300 eV and Γ. They were interpolated to 4×4×4 wavevectors. The long-ranged forces of the Born charges are left out in every cell, where the filled and empty levels at that k-point, which may be a defect's, lie within 0.5 eV, and the levels there are smeared by 0.05 eV. A mode's diffusivity sums its couplings to the others by the heat flux, and we gave that sum's delta function a Gaussian's standard deviation of 0.25 to 0.27 meV, which is four spacings of the lower half of the modes. The modes have Bose–Einstein statistics, and the structure is frozen at every temperature. Anharmonicity, the long free paths of sound waves, any electrons' heat and a film's interfaces are left out.", "known_error": "It usually reads low, and it failed its check on changes. For about 35 chalcogenide glasses and films at room temperature, it gave a median of about 0.75 of the measured value, and 0.6 to 1.15 for eight in ten. Most bulk selenides read about 0.7, as did Ge₂Sb₂Te₅, the best-measured film, while one laboratory's films and two Te-rich glasses mostly read high. It followed the changes among bulk Ge–Ga–Se glasses, but among like tellurides it did worse than assuming none. Other temperatures are unchecked, and many such glasses soften or crystallise below 600 K.", "numerical_tests": "In tests on about ten chalcogenide cells, another k-point moved the value at 300 K by up to 4%, and the recommended 500 eV by about 1% at most. Leaving out the Born charges' forces lowered it by 2 to 6%. VASP's force constants, with our own sum, gave 7% more in one cell. Twice the atoms moved GeSe₂'s by −1 ± 3%.", "cautions": ["Some of these results are doubtful; see the notes after them."], "at_300_k_w_per_m_k": 0.144, "its_standard_error_over_the_cells": 0.003, "by_cell_at_300_k_w_per_m_k": {"1": 0.134, "2": 0.155, "3": 0.149, "4": 0.144, "5": 0.135, "6": 0.148}, "thermal_diffusivity_at_300_k_mm2_per_s": 0.127, "by_temperature_w_per_m_k": {"100 K": 0.137, "150 K": 0.141, "200 K": 0.143, "250 K": 0.144, "300 K": 0.144, "400 K": 0.145, "500 K": 0.145, "600 K": 0.145}, "notes_on_the_results": {"cautions": ["In cells 2, 3 and 6, some interpolated modes away from Γ are imaginary, and are left out."]}}, "minimum_thermal_conductivity": {"method": "Cahill and Pohl's formula, for comparison, with the speeds of sound from Voigt's averages of VASP's r²SCAN+rVV10 elastic constants. For those a learned potential proposed how the ions follow a strain.", "known_error": "It reads high. For about 35 chalcogenides, the value at 300 K was a median 1.3 times the measured one, and 1.1 to 2.1 for eight in ten. Such cells' Young's moduli average about 14% under the measured ones, so the speeds are probably a little low.", "longitudinal_and_transverse_speeds_km_per_s": [2.17, 1.14], "at_300_k_w_per_m_k": 0.23, "at_high_temperature_w_per_m_k": 0.23}, "thermodynamics": {"method": "Our harmonic sums over the same r²SCAN+rVV10 modes of our DFT code, at constant volume.", "known_error": "They weren't checked against measurements. They leave out anharmonicity, expansion, the glass transition and the configurational entropy.", "heat_capacity_j_per_g_k": {"100 K": 0.173, "150 K": 0.189, "200 K": 0.196, "250 K": 0.199, "300 K": 0.2, "400 K": 0.202, "500 K": 0.203, "600 K": 0.204}, "vibrational_entropy_at_300_k_j_per_k_and_mole_of_atoms": 51.2, "zero_point_energy_mev_per_atom": 16.8}, "vibrations": {"method": "Our sums over the same harmonic r²SCAN+rVV10 modes and Allen–Feldman diffusivities of our DFT code, with the cells pooled. A participation ratio is 1 where all atoms share a mode's energy equally.", "known_error": "They weren't checked against measurements. In four cells of various glasses, VASP's wavenumbers agreed within about 5 cm⁻¹ (root mean square). So small a cell describes the lowest band poorly, and overstates a localised mode's participation ratio.", "columns": ["per cent of the modes", "their mean diffusivity in mm²/s", "per cent of the conductivity at 300 K", "their mean participation ratio at Γ"], "by_wavenumber_per_cm": {"0 to 20": [4.5, 0.437, 15.8, 0.45], "20 to 40": [14.0, 0.257, 29.0, 0.5], "40 to 60": [17.0, 0.177, 24.3, 0.49], "60 to 80": [16.1, 0.123, 15.9, 0.42], "80 to 100": [11.9, 0.076, 7.2, 0.32], "100 to 120": [7.2, 0.053, 3.0, 0.18], "120 to 140": [7.1, 0.037, 2.0, 0.17], "140 to 160": [8.3, 0.028, 1.8, 0.15], "160 to 180": [6.9, 0.012, 0.6, 0.09], "180 to 200": [4.7, 0.007, 0.2, 0.05], "200 to 220": [2.3, 0.002, 0.0, 0.03], "220 to 240": [0.1, 0.0, 0.0, 0.02]}}, "notes_on_the_results": {"remarks": ["1 of the 6 melts showed Bragg peaks at first, and ended amorphous only when cooled again, faster."]}, "run_times": ["r²SCAN+rVV10 relaxation, perturbation theory and Allen–Feldman sums in our DFT code, 6 runs (97 to 104 atoms): 3,016 to 5,023 s each on 16 vCPUs (AMD EPYC, Intel Xeon)."]}